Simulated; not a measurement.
{"material": "AgMg(110) on B-ended MgB₂(0001) (aluminium diboride structure)", "family": "metal films on borides", "design": {"metal": "AgMg(110)", "substrate": "MgB2(0001):B"}, "interface": "AgMg(110) on B-ended MgB₂(0001) (aluminium diboride structure)", "metal_structure": "caesium chloride", "model": "A clean film on a clean face, at 0 K. It is strained to a common cell with at least six of its atoms to a layer, and never to a smaller one or a multiple of that, even where the two lattices match, so it usually meets the face at many different sites. The work of adhesion is the work to part them, or twice the metal's surface energy if that is less. The contact angle follows from it by the Young–Dupré equation.", "method": "r²SCAN+rVV10 with PAW at 450 eV, in the DFT code. The learned potential PET-MAD searched for the face's reconstruction and the film's placing, and DFT relaxed the lowest that it found, with the ceramic's lower half held and the film's outer layers rigid. There is no dipole correction. Each material's crystal and surface energy, and an insulator's band edges, were calculated once beforehand, and aren't among this design's timed runs.", "check_against_measurements": {"summary": "The work of adhesion was compared with published wetting, mostly read at second hand (Samsonov 1973, Passerone 2006 and 2007, and others). Nearly all is of liquid drops, whose works were divided by 0.78, the median ratio of the liquids' measured tensions to the calculated surface energies. On 18 pairs, changes were 1.21 J/m² off, against 1.36 for predicting none. All 18 were calculated to wet fully, though 13 were measured at over 90°, perhaps on oxidised faces. Each value is then twice the metal's surface energy, whatever the substrate. With one disputed pair, Cu on TiB₂, the method is no better than predicting no change. The height is unchecked. Those pairs are all on TiB₂, ZrB₂ and HfB₂, so the other borides are unchecked, as are films of Sb, Bi and compounds.", "properties": {"work of adhesion": {"bar": "missed, with an error in a change of 1.21 J/m² where at most 0.45 was allowed, and 55% of signs right where 80% were needed", "least_change_taken_as_resolved": "1.3 J/m²"}}}, "warnings": ["This face's ending names its highest atoms, or an ionic crystal's highest cation, which needn't make up its whole outer plane.", "The film is perfectly ordered, and none of its elements is let gather at a face. Its contact angle is only formal."], "work_of_adhesion_J_per_m2": 2.18, "work_to_part_J_per_m2": 3.17, "work_to_part_before_sides_relax_J_per_m2": 3.34, "work_to_part_by_PET_MAD_J_per_m2": 3.15, "given_back_as_sides_relax_J_per_m2": {"film": 0.12, "ceramic": 0.05}, "contact_angle_degrees": 0, "metal_surface_energy_J_per_m2": 1.09, "ceramic_surface_energy_mean_of_both_faces_J_per_m2": 2.31, "first_layer_above_highest_ceramic_atom_angstrom": 1.88, "first_layer_to_nearest_ceramic_atom": {"Ag–Mg": {"least_angstrom": 3.67, "mean_angstrom": 3.85, "film_atoms": 6, "film_atoms_near_the_least": 4, "near_means_within_angstrom": 0.35}, "Ag–B": {"least_angstrom": 2.39, "mean_angstrom": 2.44, "film_atoms": 6, "film_atoms_near_the_least": 6, "near_means_within_angstrom": 0.35}, "Mg–Mg": {"least_angstrom": 3.5, "mean_angstrom": 3.65, "film_atoms": 6, "film_atoms_near_the_least": 5, "near_means_within_angstrom": 0.35}, "Mg–B": {"least_angstrom": 2.32, "mean_angstrom": 2.38, "film_atoms": 6, "film_atoms_near_the_least": 6, "near_means_within_angstrom": 0.35}}, "in_the_top_angstrom_of_a_cell_of_the_bare_face": "2 B", "area_angstrom2": 89.6, "film_principal_strains": [0.0209, -0.0426], "angle_as_laid_between_film_shortest_in_plane_bond_and_face_shortest_repeat_degrees": 0.0, "k_mesh": [3, 3, 1], "crystals": ["MgB₂ is indexed in P6/mmm, with a = 3.067 Å, c = 3.504 Å, as DFT relaxed it. It started from the Crystallography Open Database's entry 1000026, which PET-MAD relaxed first.", "AgMg is indexed in Pm-3m, with a = 3.288 Å, as DFT relaxed it. It started from the Crystallography Open Database's entry 1509456, which PET-MAD relaxed first."], "structure_relaxed_by_PET_MAD": {"cell_angstrom": [[-7.669, 2.657, 0.0], [-3.068, -10.626, 0.0], [0.0, 0.0, 28.526]], "elements": ["Mg", "Mg", "Mg", "Mg", "Mg", "Mg", "Mg", "Mg", "Mg", "Mg", "Mg", "B", "B", "B", "B", "B", "B", "B", "B", "B", "B", "B", "B", "B", "B", "B", "B", "B", "B", "B", "B", "B", "B", "Mg", "Mg", "Mg", "Mg", "Mg", "Mg", "Mg", "Mg", "Mg", "Mg", "Mg", "B", "B", "B", "B", "B", "B", "B", "B", "B", "B", "B", "B", "B", "B", "B", "B", "B", "B", "B", "B", "B", "B", "Mg", "Mg", "Mg", "Mg", "Mg", "Mg", "Mg", "Mg", "Mg", "Mg", "Mg", "B", "B", "B", "B", "B", "B", "B", "B", "B", "B", "B", "B", "B", "B", "B", "B", "B", "B", "B", "B", "B", "B", "Mg", "Mg", "Mg", "Mg", "Mg", "Mg", "Ag", "Ag", "Ag", "Ag", "Ag", "Ag", "Mg", "Mg", "Mg", "Mg", "Mg", "Mg", "Ag", "Ag", "Ag", "Ag", "Ag", "Ag", "Mg", "Mg", "Mg", "Mg", "Mg", "Mg", "Ag", "Ag", "Ag", "Ag", "Ag", "Ag", "Mg", "Mg", "Mg", "Mg", "Mg", "Mg", "Ag", "Ag", "Ag", "Ag", "Ag", "Ag"], "positions_angstrom": [[-4.601, -7.968, 5.5], [-7.668, -7.968, 5.5], [-3.067, -5.312, 5.5], [-6.134, -5.312, 5.5], [-9.202, -5.312, 5.5], [-1.533, -2.655, 5.5], [-4.601, -2.655, 5.5], [-7.668, -2.655, 5.5], [-10.736, -7.968, 5.5], [-3.067, 0.001, 5.5], [-6.134, 0.001, 5.5], [-7.671, -6.196, 7.184], [-3.069, -8.853, 7.184], [-6.137, -3.54, 7.184], [-9.204, -3.54, 7.184], [-4.603, -6.196, 7.184], [-4.603, -0.883, 7.184], [-7.671, -0.883, 7.184], [-3.069, -3.54, 7.184], [-6.137, -8.853, 7.184], [-6.137, 1.774, 7.184], [-1.536, -0.883, 7.184], [-6.132, -7.085, 7.185], [-9.2, -7.085, 7.185], [-4.599, -4.428, 7.185], [-7.666, -4.428, 7.185], [-3.065, -7.085, 7.185], [-3.065, -1.772, 7.185], [-6.132, -1.772, 7.185], [-1.531, -4.428, 7.185], [-4.599, -9.741, 7.185], [-4.599, 0.885, 7.185], [-7.666, 0.885, 7.185], [-4.601, -7.97, 8.928], [-7.669, -7.97, 8.928], [-3.068, -5.313, 8.928], [-6.135, -5.313, 8.928], [-9.202, -5.313, 8.928], [-1.534, -2.656, 8.928], [-4.601, -2.656, 8.928], [-7.669, -2.656, 8.928], [0.0, 0.0, 8.928], [-3.068, 0.0, 8.928], [-6.135, 0.0, 8.928], [-7.666, -6.202, 10.644], [-3.066, -8.857, 10.639], [-6.132, -3.546, 10.644], [-9.197, -3.545, 10.642], [-4.598, -6.201, 10.636], [-4.6, -0.886, 10.648], [-7.668, -0.89, 10.647], [-3.064, -3.543, 10.646], [-6.137, -8.859, 10.644], [-6.135, 1.77, 10.642], [-1.536, -0.889, 10.645], [-6.134, -7.085, 10.643], [-9.202, -7.086, 10.636], [-4.598, -4.432, 10.642], [-7.663, -4.428, 10.644], [-3.065, -7.087, 10.64], [-3.065, -1.772, 10.646], [-6.133, -1.775, 10.648], [-1.527, -4.429, 10.644], [-4.603, -9.743, 10.641], [-4.601, 0.884, 10.644], [-7.668, 0.881, 10.647], [-4.629, -7.976, 12.361], [-7.661, -7.971, 12.378], [-3.038, -5.312, 12.353], [-6.14, -5.318, 12.378], [-9.17, -5.314, 12.362], [-1.53, -2.66, 12.381], [-4.59, -2.657, 12.364], [-7.663, -2.663, 12.385], [-10.759, -7.978, 12.353], [-3.068, -0.002, 12.384], [-6.139, -0.006, 12.364], [-7.67, -6.21, 14.123], [-3.074, -8.854, 13.964], [-6.085, -3.558, 14.094], [-9.19, -3.576, 14.119], [-4.561, -6.223, 14.031], [-4.616, -0.89, 14.078], [-7.643, -0.89, 14.123], [-3.056, -3.557, 14.095], [-6.161, -8.851, 14.139], [-6.168, 1.771, 14.02], [-1.542, -0.88, 14.139], [-6.128, -7.084, 14.121], [-9.237, -7.071, 14.032], [-4.559, -4.44, 14.017], [-7.633, -4.443, 14.145], [-3.054, -7.096, 13.96], [-3.08, -1.775, 14.122], [-6.107, -1.78, 14.079], [-1.514, -4.442, 14.136], [-4.605, -9.72, 14.116], [-4.641, 0.89, 14.091], [-7.669, 0.888, 14.097], [-10.704, -5.302, 16.104], [-12.261, -10.625, 15.823], [-8.218, -8.001, 15.903], [-16.276, -13.251, 15.92], [-10.558, -13.265, 15.825], [-13.97, -7.992, 15.826], [-11.144, -8.004, 16.095], [-13.392, -13.212, 16.088], [-9.348, -10.607, 16.046], [-13.322, -5.345, 16.326], [-11.165, -15.91, 16.34], [-15.192, -10.619, 16.038], [-12.391, -6.698, 18.45], [-14.131, -11.902, 18.38], [-10.376, -9.329, 18.381], [-6.882, -6.641, 18.466], [-12.114, -14.534, 18.45], [-8.42, -11.948, 18.346], [-9.628, -6.693, 18.3], [-11.277, -11.913, 18.267], [-7.53, -9.363, 18.266], [-14.877, -14.542, 18.295], [-9.311, -14.536, 18.27], [-13.232, -9.316, 18.271], [-10.716, -5.303, 20.702], [-12.25, -10.616, 20.702], [-8.672, -7.96, 20.702], [-15.829, -13.273, 20.702], [-10.205, -13.273, 20.702], [-14.295, -7.96, 20.702], [-11.483, -7.96, 20.702], [-13.017, -13.273, 20.702], [-9.438, -10.616, 20.702], [-13.528, -5.303, 20.702], [-10.972, -15.929, 20.702], [-15.062, -10.616, 20.702], [-12.506, -6.631, 23.026], [-14.04, -11.944, 23.026], [-10.461, -9.288, 23.026], [-6.882, -6.631, 23.026], [-11.995, -14.601, 23.026], [-8.416, -11.944, 23.026], [-9.694, -6.631, 23.026], [-11.228, -11.944, 23.026], [-7.649, -9.288, 23.026], [-14.806, -14.601, 23.026], [-9.183, -14.601, 23.026], [-13.273, -9.288, 23.026]]}, "structure_relaxed_by_DFT": {"cell_angstrom": [[-7.669, 2.657, 0.0], [-3.068, -10.626, 0.0], [0.0, 0.0, 28.526]], "elements": ["Mg", "Mg", "Mg", "Mg", "Mg", "Mg", "Mg", "Mg", "Mg", "Mg", "Mg", "B", "B", "B", "B", "B", "B", "B", "B", "B", "B", "B", "B", "B", "B", "B", "B", "B", "B", "B", "B", "B", "B", "Mg", "Mg", "Mg", "Mg", "Mg", "Mg", "Mg", "Mg", "Mg", "Mg", "Mg", "B", "B", "B", "B", "B", "B", "B", "B", "B", "B", "B", "B", "B", "B", "B", "B", "B", "B", "B", "B", "B", "B", "Mg", "Mg", "Mg", "Mg", "Mg", "Mg", "Mg", "Mg", "Mg", "Mg", "Mg", "B", "B", "B", "B", "B", "B", "B", "B", "B", "B", "B", "B", "B", "B", "B", "B", "B", "B", "B", "B", "B", "B", "Mg", "Mg", "Mg", "Mg", "Mg", "Mg", "Ag", "Ag", "Ag", "Ag", "Ag", "Ag", "Mg", "Mg", "Mg", "Mg", "Mg", "Mg", "Ag", "Ag", "Ag", "Ag", "Ag", "Ag", "Mg", "Mg", "Mg", "Mg", "Mg", "Mg", "Ag", "Ag", "Ag", "Ag", "Ag", "Ag", "Mg", "Mg", "Mg", "Mg", "Mg", "Mg", "Ag", "Ag", "Ag", "Ag", "Ag", "Ag"], "positions_angstrom": [[-4.601, -7.968, 5.5], [-7.668, -7.968, 5.5], [-3.067, -5.312, 5.5], [-6.134, -5.312, 5.5], [-9.202, -5.312, 5.5], [-1.533, -2.655, 5.5], [-4.601, -2.655, 5.5], [-7.668, -2.655, 5.5], [-10.736, -7.968, 5.5], [-3.067, 0.001, 5.5], [-6.134, 0.001, 5.5], [-7.671, -6.196, 7.184], [-3.069, -8.853, 7.184], [-6.137, -3.54, 7.184], [-9.204, -3.54, 7.184], [-4.603, -6.196, 7.184], [-4.603, -0.883, 7.184], [-7.671, -0.883, 7.184], [-3.069, -3.54, 7.184], [-6.137, -8.853, 7.184], [-6.137, 1.774, 7.184], [-1.536, -0.883, 7.184], [-6.132, -7.085, 7.185], [-9.2, -7.085, 7.185], [-4.599, -4.428, 7.185], [-7.666, -4.428, 7.185], [-3.065, -7.085, 7.185], [-3.065, -1.772, 7.185], [-6.132, -1.772, 7.185], [-1.531, -4.428, 7.185], [-4.599, -9.741, 7.185], [-4.599, 0.885, 7.185], [-7.666, 0.885, 7.185], [-4.601, -7.97, 8.928], [-7.669, -7.97, 8.928], [-3.068, -5.313, 8.928], [-6.135, -5.313, 8.928], [-9.202, -5.313, 8.928], [-1.534, -2.656, 8.928], [-4.601, -2.656, 8.928], [-7.669, -2.656, 8.928], [0.0, 0.0, 8.928], [-3.068, 0.0, 8.928], [-6.135, 0.0, 8.928], [-7.664, -6.205, 10.663], [-3.063, -8.86, 10.652], [-6.129, -3.547, 10.663], [-9.196, -3.547, 10.659], [-4.595, -6.204, 10.655], [-4.597, -0.889, 10.662], [-7.664, -0.891, 10.664], [-3.062, -3.547, 10.66], [-6.133, -8.86, 10.666], [-6.132, 1.768, 10.659], [-1.532, -0.89, 10.665], [-6.141, -7.078, 10.662], [-9.209, -7.079, 10.656], [-4.605, -4.424, 10.658], [-7.672, -4.422, 10.665], [-3.073, -7.079, 10.652], [-3.072, -1.765, 10.664], [-6.14, -1.768, 10.662], [-1.536, -4.423, 10.664], [-4.608, -9.735, 10.659], [-4.608, 0.891, 10.663], [-7.674, 0.89, 10.661], [-4.618, -7.969, 12.397], [-7.661, -7.969, 12.409], [-3.049, -5.313, 12.387], [-6.145, -5.314, 12.408], [-9.187, -5.313, 12.397], [-1.534, -2.657, 12.401], [-4.594, -2.656, 12.391], [-7.667, -2.658, 12.407], [-10.754, -7.969, 12.388], [-3.071, 0.002, 12.407], [-6.142, 0.0, 12.392], [-7.679, -6.212, 14.184], [-3.085, -8.861, 14.04], [-6.091, -3.556, 14.15], [-9.187, -3.573, 14.17], [-4.57, -6.22, 14.089], [-4.612, -0.895, 14.129], [-7.651, -0.89, 14.172], [-3.048, -3.556, 14.141], [-6.166, -8.852, 14.205], [-6.171, 1.763, 14.084], [-1.549, -0.885, 14.184], [-6.13, -7.066, 14.184], [-9.239, -7.06, 14.095], [-4.566, -4.419, 14.077], [-7.64, -4.428, 14.204], [-3.054, -7.075, 14.039], [-3.083, -1.764, 14.171], [-6.122, -1.763, 14.127], [-1.518, -4.425, 14.185], [-4.619, -9.707, 14.17], [-4.646, 0.9, 14.154], [-7.689, 0.899, 14.14], [-10.704, -5.312, 16.198], [-12.27, -10.622, 15.913], [-8.238, -8.0, 15.992], [-16.252, -13.243, 16.012], [-10.564, -13.25, 15.905], [-13.966, -7.994, 15.906], [-11.116, -7.992, 16.122], [-13.399, -13.251, 16.13], [-9.324, -10.593, 16.072], [-13.341, -5.33, 16.378], [-11.144, -15.918, 16.389], [-15.226, -10.625, 16.059], [-12.399, -6.707, 18.492], [-14.127, -11.898, 18.418], [-10.39, -9.338, 18.422], [-6.88, -6.639, 18.53], [-12.106, -14.534, 18.493], [-8.424, -11.946, 18.39], [-9.619, -6.703, 18.37], [-11.266, -11.918, 18.353], [-7.547, -9.362, 18.341], [-14.878, -14.543, 18.369], [-9.296, -14.532, 18.343], [-13.251, -9.318, 18.357], [-10.72, -5.307, 20.748], [-12.253, -10.62, 20.748], [-8.674, -7.964, 20.748], [-15.832, -13.277, 20.748], [-10.208, -13.277, 20.748], [-14.298, -7.964, 20.748], [-11.486, -7.964, 20.749], [-13.02, -13.277, 20.749], [-9.441, -10.62, 20.749], [-13.531, -5.307, 20.749], [-10.975, -15.933, 20.749], [-15.065, -10.62, 20.749], [-12.509, -6.636, 23.073], [-14.043, -11.949, 23.073], [-10.464, -9.292, 23.073], [-6.885, -6.636, 23.073], [-11.998, -14.605, 23.073], [-8.419, -11.949, 23.073], [-9.697, -6.636, 23.073], [-11.231, -11.948, 23.073], [-7.652, -9.292, 23.073], [-14.809, -14.605, 23.073], [-9.186, -14.605, 23.073], [-13.276, -9.292, 23.073]]}, "work_of_adhesion_is_capped": "The calculated work to part is larger than the metal's own work of cohesion, so the work of adhesion is the latter. The work to part is the interface's, and a margin of under about 0.1 J/m² doesn't settle which would break first.", "run_times": ["search of a film's placings with PET-MAD (147 atoms): 106 s on 16 vCPUs (AMD EPYC).", "r²SCAN+rVV10 relaxation of a slab, 5 runs (48 to 147 atoms): 63 to 349 s each on 16 vCPUs (Intel Xeon)."]}